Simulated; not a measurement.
{"formula": "CdS", "space_group": "P6_3mc", "property": "the optical frequencies, with the atoms that move in each", "method": {"name": "lattice dynamics at Γ, starting from the crystal as relaxed in vdW-DF2", "program": "VASP 6.6.1", "run_in": "vdW-DF2", "as_run": ["VASP calculated the vibrations at Γ from displacements in vdW-DF2, for the relaxed crystal."], "in_general": "The harmonic frequencies at the zone centre of the primitive cell are calculated in the ground state's own method and magnetic order, for a metal or an insulator. They leave out the longitudinal shift, anharmonicity and the rest of the zone, so they can't show that a crystal is stable. Against 15 or more crystals' measurements, r²SCAN's and HSE06's highest frequency was typically 2 or 3% off, more if soft. Our DFT code gives the force constants, or VASP the forces on displaced atoms, from which our own scripts take them. The scripts impose the crystal's symmetry and the acoustic sum rule, and find the modes."}, "notes": ["VASP calculated the vibrations at Γ from displacements in vdW-DF2, for the relaxed crystal."], "values": {"lowest_optical_vibration_at_Γ_in_cm⁻¹": 40, "highest_vibration_at_Γ_without_the_longitudinal_shift_in_cm⁻¹": 264}, "structure": {"cell": {"a": 4.293, "c": 7.006}, "sites": [["Cd", "2b", "1/3", "2/3", 0], ["S", "2b", "1/3", "2/3", 0.3757]], "relaxed_in": "vdW-DF2", "starting_structure": "a measured one from the Crystallography Open Database"}, "notes_on_the_results": {"notes": ["Optical vibrations at Γ in cm⁻¹, each with the element that has the largest share of its kinetic energy: 40 (×2, 84% Cd), 125 (98% Cd), 199 (78% S), 205 (×2, 78% S), 216 (×2, 84% S), 264 (98% S). In a polar crystal these are the transverse frequencies.", "Each element's frequency in cm⁻¹, if one of its atoms moved in every primitive cell, all in step, with the other atoms held, as a root mean square over sites and directions: Cd 101 and S 201. The root mean square of all the frequencies at Γ, with the three acoustic ones as zero, is 159 cm⁻¹."]}, "run_times": {"this_calculation": ["VASP, vdW-DF2 forces in one displaced cell for Γ phonons, 8 runs (4 atoms): from 70 s (486 k-points) to 4.3 min (1,764 k-points) on 16 vCPUs, summing to 18 min."]}}